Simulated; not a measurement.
{"series": "Si2H6* → 2 SiH3* on NiSi₂(111)", "what_changes": "the layer that covers the face", "about": "These values are gathered from the members' own records, and the series may have further members that aren't given here. A pair of members is compared in the methods that have both. The methods disagree on it if two put it in opposite orders, each by more than any stated margin, and it's otherwise too close to tell if one is within that margin. Signs are counted likewise. A percentage is null where the mean size is within the margin. Agreement between methods doesn't show that they're right.", "quantities": [{"quantity": "the top above the free molecule, in eV", "methods_and_checks": ["Plane-wave PAW DFT. rev-vdW-DF2 made the structures and vibrations, from starts that learned potentials proposed, and r²SCAN+rVV10, optB88-vdW and RPBE are single points on those structures. optB88-vdW is close kin to rev-vdW-DF2, so their agreement shows little. RPBE has no dispersion, so it binds large fragments too weakly, to the slab and to each other. A star marks what is adsorbed. Energies are electronic, with no zero-point energy unless they say so. PET-MAD ran with D3 dispersion. A covered cell keeps its whole layer, and no barrier to getting through that is counted. Against 15 barriers of small molecules on Ru, Rh, Ir and NiAl, derived from measurements (three are those of functionals that match molecular beams, one of them RPBE), the mean absolute error was 0.41 eV (46% of the mean size) in rev-vdW-DF2, 0.50 (55%) in r²SCAN+rVV10, 0.35 (39%) in optB88-vdW and 0.16 (18%) in RPBE. On average rev-vdW-DF2 put the 7 from the gas 0.56 eV (77%) too low, the 5 splittings on the surface 0.29 eV (31%) too low and the 3 recombinations 0.28 eV (22%) too high. In rev-vdW-DF2, 29 differences between them of over 0.2 eV (0.87 on average) were 58% off, and 86% had the right sign. So rev-vdW-DF2 missed our pass mark (0.2 eV and 25%, with differences under 50% off and 85% right in sign). RPBE met it. Trends between faces are barely tested. No measured case had a halogen, a precursor or a large ligand, or was on Mo or a silicide. That check is of clean faces. Among spectators only two values were checked, water's binding among O on Ru and CO's barrier to burning among O on Rh (with 0.44 of a layer, against the measured 0.5), and the mean absolute error was 0.18 eV (20% of the mean size) in rev-vdW-DF2, 0.33 (37%) in r²SCAN+rVV10, 0.18 (21%) in optB88-vdW and 0.27 (30%) in RPBE. These are too few for a pass."], "members": [{"member": "none", "rev-vdW-DF2": 0.47, "r²SCAN+rVV10": 0.51, "optB88-vdW": 0.49, "RPBE": 1.27}, {"member": "PF3*, 2 in the cell, or 1.7 a nm²", "note": "On the lowest proposed path DFT couldn't converge this step's saddle, so the barrier is only an estimate, which may be too high or too low. Its own record lists doubts.", "r²SCAN+rVV10": 0.36, "RPBE": 1.22}, {"member": "acac*, 5 in the cell, or 3.3 a nm² (acac is acetylacetonate, C5H7O2)", "rev-vdW-DF2": 1.01, "r²SCAN+rVV10": 1.1, "optB88-vdW": 0.94, "RPBE": 2.44}, {"member": "CH2CHCH2*, 6 in the cell, or 5.2 a nm²", "note": "On the lowest proposed path DFT found no saddle, and its products relaxed straight back to the reactants. The path may rise further, so the barrier is a lower bound for it. Its own record lists doubts.", "r²SCAN+rVV10": 2.52, "optB88-vdW": 2.32, "RPBE": 3.19}, {"member": "CO*, 9 in the cell, or 7.8 a nm²", "note": "Its own record lists doubts. ", "r²SCAN+rVV10": 0.93, "optB88-vdW": 0.79, "RPBE": 2.11}, {"member": "Cl*, 11 in the cell, or 9.5 a nm²", "note": "On the lowest proposed path DFT found no saddle, and its products relaxed straight back to the reactants. The path may rise further, so the barrier is a lower bound for it. Its own record lists doubts. ", "r²SCAN+rVV10": 3.6, "optB88-vdW": 3.11, "RPBE": 4.31}, {"member": "Ni*, 18 in the cell, or 15.6 a nm²", "note": "Its own record lists doubts.", "rev-vdW-DF2": -2.3, "r²SCAN+rVV10": -2.99, "optB88-vdW": -1.74, "RPBE": -1.08}, {"member": "Si*, 18 in the cell, or 15.6 a nm²", "note": "Its own record lists doubts.", "rev-vdW-DF2": 0.79, "r²SCAN+rVV10": 0.81, "optB88-vdW": 0.82, "RPBE": 1.56}]}]}